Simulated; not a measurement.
{"formula": "Ag2BiO3", "space_group": "Pnn2", "property": "point defect", "of": {"defect": "N on O's site", "site": ["O", "4c", 0.1969, 0.8214, 0.8186]}, "method": {"name": "HSE06 supercell at one k-point, with the atoms held where r²SCAN left them after a search in PBEsol, and corrected for its size", "program": "VASP 6.6.1, with our DFT code for the band gap and the permittivities, and pydefect 0.10.1 for the correction"}, "notes": ["Only the nearest neighbours are listed, so longer bonds may be left out.", "The remaining notes are on the crystal's structure and ground state.", "r²SCAN puts Cu's and Ag's filled d levels too high, so such a compound's gap is typically 0.8 to 1.5 eV too narrow, and can close."], "caution": "Some of these results are doubtful; see the notes after them.", "structure": {"cell": {"a": 6.041, "b": 6.302, "c": 9.595}, "sites": [["Ag", "4c", 0.0278, 0.2532, 0], ["Ag", "4c", 0.2467, 0.0011, 0.2569], ["Bi", "2a", 0, 0, 0.6459], ["Bi", "2b", 0, 0.5, 0.3554], ["O", "4c", 0.1085, 0.7139, 0.5075], ["O", "4c", 0.1738, 0.6844, 0.1968], ["O", "4c", 0.1969, 0.8214, 0.8186]], "relaxed_in": "r²SCAN", "starting_structure": "a measured one from the Crystallography Open Database"}, "values": {"host_band_gap_eV": 1.58, "stable_charges": [2, -1], "transition_levels": [{"charges": "+2/-1", "above_valence_band_eV": 0.39, "below_conduction_band_eV": 1.19}]}, "ground_state": {"method": "r²SCAN", "program": "our DFT code", "energy_above_hull_meV_per_atom": 0, "magnetic_order": "none"}, "notes_on_the_results": {"notes": ["Charges from +3 to −1 were calculated, in a supercell of 96 atoms whose images lie 12.1 Å apart. There, at one mean-value k-point, away from Γ, VASP relaxed 22 defect structures with PBEsol, and then, with r²SCAN, the best at each charge that the defect held. A relaxation stops, often at its first step in the second functional, once it is predicted to gain under 4 meV more in the first or 8 meV in the second, and that gain is counted. One that runs out of steps may have up to 50 meV left. The size correction (after Kumagai and Oba) uses a static permittivity of 20 to 23 by axis. Of three sites it is on the one that is lowest at a charge of −1, by 0.06 and 0.40 eV in PBEsol. Its other charges were started only there, and on another site its levels may differ.", "VASP then ran HSE06 on five of the defect's structures and on the perfect cell, with the atoms held. Those are the states that were stable in r²SCAN or might become so, and the hybrid hasn't tested any other charge. The valence-band top is the perfect cell's highest level, moved by r²SCAN's step from its k-point to the true top, and the gap of 1.6 eV is HSE06's by our DFT code. These values leave out spin–orbit coupling, which narrows the ground state's gap by 0.04 eV.", "As the Fermi level rises through the gap, the defect's charge goes from +2 to −1. (+2/−1) lies 0.39 eV above the valence-band top and 1.19 eV below the conduction-band bottom. It takes more than one electron at once (negative U), and there the charge +1 lies 0.32 eV higher and 0 lies 0.35 eV higher by a hydrogen-like estimate.", "Counting from the valence-band top, the study from r²SCAN's energies, in the same gap, has (+3/+2) at 0.17 eV; (+2/−1) at 0.50 eV.", "At a charge of −1, it has 2 Ag at 2.07 to 2.13 Å and 2 Bi at 2.19 to 2.28 Å, where O had 2 Ag at 2.13 to 2.26 Å and 2 Bi at 2.18 to 2.33 Å. At a charge of +2, with one unpaired electron and 83% of the atoms' spin on one N and one O, it has 1 O at 1.23 Å and 2 Ag at 2.05 to 2.13 Å, where O had 2 Ag at 2.13 to 2.26 Å and 2 Bi at 2.18 to 2.33 Å (of which 2 Bi are now 3.41 Å away), and lies 1.2 Å off the site, and one O atom has moved 2.7 Å towards the defect's site.", "At a charge of 0, HSE06 leaves a force of 1.5 eV/Å, net of any in the perfect cell, on an atom of a localised state that misses being stable by 0.37 eV, so that state might gain up to some tenths of an eV by relaxing."], "on_the_method": {"known_error": "Only two deep acceptors' levels were checked, which were 0.06 and 0.13 eV deeper than measured."}}, "run_times": {"this_property": ["Our DFT code, r²SCAN single point (24 atoms, 24 k-points): 17 s on 4 vCPUs (AMD EPYC).", "Our DFT code, HSE06 single point with band energies (24 atoms, 54 k-points, bands at 4 k-points): 5.7 min on 16 vCPUs (AMD EPYC).", "Our DFT code, r²SCAN single point with band energies (24 atoms, 75 k-points, bands at 4 k-points): 41 s on 4 vCPUs (AMD EPYC).", "Our DFT code, r²SCAN DFPT Γ-point phonons, permittivity and Born charges with their ground state (24 atoms, 72 k-points, further k-points of its own for the field's response): 3.7 min on 16 vCPUs (AMD EPYC).", "pydefect, finite-size charge corrections, 28 runs: 2 to 4 s each on 4 vCPUs (AMD EPYC), summing to 79 s.", "Its runs, timed or not, include those on the perfect crystal, and the semilocal search for the defect's structures."]}}